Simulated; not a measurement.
{"formula": "Rb2PdRh2S4", "space_group": "Fmmm", "property": "effective masses", "method": {"name": "r²SCAN without spin–orbit coupling or phonons, as the bare bands' conductivity masses, averaged over each edge's carriers at 300 K", "program": "The DFT code and BoltzTraP2 26.3.1", "known_error": "We have no test on magnets, whose masses depend strongly on the functional."}, "notes": ["A carrier's mass is the harmonic mean over directions.", "The distance to the next band is the least at one k-point, among the states within 0.1 eV of the edge.", "The moments are held in their order, which a real crystal may have lost at 300 K. Another order, even of nearly the same energy, can halve or double a heavy mass.", "Values are capped at 50 mₑ. A heavier mass is only rough, and the interpolation's noise can make it far too light.", "The remaining notes are on the crystal's structure and ground state.", "r²SCAN can choose the wrong magnetic order, or give one to a crystal that really has none."], "caution": "Some of these results are doubtful; see the notes after them.", "values": {"electron_mass_mₑ": 2.0, "electron_masses_by_direction_mₑ": {"along a": 0.74, "along b": 5.7, "along c": "over 50"}, "electron_density_of_states_mass_mₑ": 4.8, "effective_density_of_conduction_states_at_300_K_per_cm3": 2.6e+20, "distance_to_the_next_conduction_band_of_its_spin_eV": 0.02, "hole_mass_mₑ": 2.3, "hole_masses_by_direction_mₑ": {"along a": 1.3, "along b": 1.9, "along c": "over 50"}, "hole_density_of_states_mass_mₑ": 5.1, "effective_density_of_valence_states_at_300_K_per_cm3": 2.9e+20, "distance_to_the_next_valence_band_of_its_spin_eV": 0.01}, "structure": {"cell": {"a": 6.006, "b": 10.578, "c": 13.76}, "sites": [["Rb", "8i", 0, 0, 0.3418], ["Pd", "4a", 0, 0, 0], ["Rh", "8e", 0.25, 0.25, 0], ["S", "16m", 0, 0.1666, 0.1133]], "relaxed_in": "r²SCAN", "starting_structure": "a calculated one from the Open Quantum Materials Database"}, "ground_state": {"method": "r²SCAN", "program": "dft", "energy_above_hull_meV_per_atom": 27, "magnetic_order": "antiferromagnetic"}, "notes_on_the_results": {"notes": ["Electrons: 0.74 mₑ along a, 5.67 along b and over 1800 along c, with a harmonic mean of 1.96. Their density-of-states mass, with all bands and valleys, is 4.77 mₑ. At the edge's own wavevector, the next band of its spin lies 0.11 eV higher. Among the states within 0.1 eV of the edge, that vertical distance falls to about 0.02 eV.", "Holes: 1.27 mₑ along a, 1.89 along b and 86 along c, with a harmonic mean of 2.26. Their density-of-states mass, with all bands and valleys, is 5.10 mₑ. At the edge's own wavevector, the next band of its spin lies 0.43 eV lower. Among the states within 0.1 eV of the edge, that vertical distance falls to about 0.01 eV.", "The gap of these bands, 0.22 eV, is well under HSE06's, 1.21, but HSE06 can overstate the gaps of such compounds, so either may be the nearer.", "The real crystal may be a metal, without these band edges.", "The magnetic cell is twice as large as the crystal's primitive cell. That folds the bands, so the next band can be the same one, brought from another wavevector.", "The remaining notes are on the crystal's structure and ground state.", "Calculated moments can open a gap as narrow as this crystal's in one that is really a metal, as r²SCAN's do in TaSe₂, though a real gap may also be wider.", "The ground state leaves out spin–orbit coupling, which is strong on Rh, and can change or remove the moments, and with them the order and any gap."]}, "run_times": {"this_property": ["r²SCAN single point with band energies, 6 runs (18 atoms, 108 k-points, spin-polarised): from 9 s (bands at 32 k-points) to 62 s (bands at 320 k-points) on 16 vCPUs, summing to 3.0 min.", "BoltzTraP2, band interpolation and Boltzmann transport (18 atoms, 10 bands, 472 irreducible k-points): 6 s on 4 vCPUs (AMD EPYC).", "Together these used 48 vCPU-minutes."]}}